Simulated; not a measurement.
{"material": "amorphous Ge₂₅Si₈S₃₄Se₃₃", "nominal_atomic_percent": {"Ge": 25.0, "S": 34.0, "Se": 33.0, "Si": 8.0}, "how_its_cells_were_made": "A learned potential (a NEP) cooled 6 melts of about 100 atoms (starting temperature 1200 K) at 0.7 K/ps, under 0.3 GPa, and another, PET-MAD, annealed them. VASP, in r²SCAN+rVV10 without spin, then relaxed each glass's atoms and volume at 0 K. The melts were cooled under a load, which was chosen to bring six trial glasses near their measured densities. So fast a quench leaves more disorder than a real glass has, and the composition may really crystallise or unmix.", "cells": 6, "density": {"method": "The volume that VASP's r²SCAN+rVV10 gave after the learned potential's quench.", "known_error": "It was about 4% under the measured density in 32 chalcogenide glasses and films.", "g_per_cm3": 3.21}, "thermal_conductivity": {"method": "Calculated by the harmonic theory of Allen and Feldman, in r²SCAN+rVV10 without spin, by our plane-wave PAW DFT code. That relaxed each cell's atoms again at its volume, to 0.003 eV/Å, and found its force constants by perturbation theory, at 300 eV and Γ. They were interpolated to 4×4×4 wavevectors, with the long-ranged forces of the Born charges. A mode's diffusivity sums its couplings to the others by the heat flux, and we gave that sum's delta function a Gaussian's standard deviation of 0.55 to 0.58 meV, which is four spacings of the lower half of the modes. The modes have Bose–Einstein statistics, and the structure is frozen at every temperature. Anharmonicity, the long free paths of sound waves, any electrons' heat and a film's interfaces are left out.", "known_error": "It usually reads low, and it failed its check on changes. For about 35 chalcogenide glasses and films at room temperature, it gave a median of about 0.75 of the measured value, and 0.6 to 1.15 for eight in ten. Most bulk selenides read about 0.7, as did Ge₂Sb₂Te₅, the best-measured film, while one laboratory's films and two Te-rich glasses mostly read high. It followed the changes among bulk Ge–Ga–Se glasses, but among like tellurides it did worse than assuming none. Other temperatures are unchecked, and many such glasses soften or crystallise below 600 K.", "numerical_tests": "In tests on about ten chalcogenide cells, another k-point moved the value at 300 K by up to 4%, and the recommended 500 eV by about 1% at most. Leaving out the Born charges' forces lowered it by 2 to 6%. VASP's force constants, with our own sum, gave 7% more in one cell. Twice the atoms moved GeSe₂'s by −1 ± 3%.", "cautions": ["Some of these results are doubtful; see the notes after them."], "at_300_k_w_per_m_k": 0.172, "its_standard_error_over_the_cells": 0.005, "by_cell_at_300_k_w_per_m_k": {"1": 0.172, "2": 0.182, "3": 0.178, "4": 0.147, "5": 0.173, "6": 0.182}, "thermal_diffusivity_at_300_k_mm2_per_s": 0.138, "by_temperature_w_per_m_k": {"100 K": 0.147, "150 K": 0.16, "200 K": 0.166, "250 K": 0.17, "300 K": 0.172, "400 K": 0.175, "500 K": 0.176, "600 K": 0.176}, "notes_on_the_results": {"cautions": ["In cells 2 and 5, some interpolated modes away from Γ are imaginary, and are left out."]}}, "minimum_thermal_conductivity": {"method": "Cahill and Pohl's formula, for comparison, with the speeds of sound from Voigt's averages of VASP's r²SCAN+rVV10 elastic constants. For those a learned potential proposed how the ions follow a strain.", "known_error": "It reads high. For about 35 chalcogenides, the value at 300 K was a median 1.3 times the measured one, and 1.1 to 2.1 for eight in ten. Such cells' Young's moduli average about 14% under the measured ones, so the speeds are probably a little low.", "longitudinal_and_transverse_speeds_km_per_s": [2.45, 1.35], "at_300_k_w_per_m_k": 0.29, "at_high_temperature_w_per_m_k": 0.3}, "thermodynamics": {"method": "Our harmonic sums over the same r²SCAN+rVV10 modes of our DFT code, at constant volume.", "known_error": "They weren't checked against measurements. They leave out anharmonicity, expansion, the glass transition and the configurational entropy.", "heat_capacity_j_per_g_k": {"100 K": 0.242, "150 K": 0.308, "200 K": 0.348, "250 K": 0.373, "300 K": 0.389, "400 K": 0.407, "500 K": 0.417, "600 K": 0.422}, "vibrational_entropy_at_300_k_j_per_k_and_mole_of_atoms": 33.9, "zero_point_energy_mev_per_atom": 38.8}, "vibrations": {"method": "Our sums over the same harmonic r²SCAN+rVV10 modes and Allen–Feldman diffusivities of our DFT code, with the cells pooled. A participation ratio is 1 where all atoms share a mode's energy equally.", "known_error": "They weren't checked against measurements. In four cells of various glasses, VASP's wavenumbers agreed within about 5 cm⁻¹ (root mean square). So small a cell describes the lowest band poorly, and overstates a localised mode's participation ratio.", "columns": ["per cent of the modes", "their mean diffusivity in mm²/s", "per cent of the conductivity at 300 K", "their mean participation ratio at Γ", "per cent of the infrared intensity at Γ, by the Born charges of every cell"], "by_wavenumber_per_cm": {"0 to 50": [10.9, 0.404, 35.5, 0.38, 0.2], "50 to 100": [18.8, 0.226, 34.1, 0.41, 1.3], "100 to 150": [15.8, 0.136, 16.9, 0.38, 3.0], "150 to 200": [9.6, 0.061, 4.5, 0.23, 3.2], "200 to 250": [7.7, 0.024, 1.4, 0.12, 6.3], "250 to 300": [9.6, 0.036, 2.4, 0.13, 15.0], "300 to 350": [6.9, 0.026, 1.2, 0.1, 12.6], "350 to 400": [9.5, 0.048, 2.8, 0.11, 24.3], "400 to 450": [5.1, 0.024, 0.7, 0.08, 8.9], "450 to 500": [1.9, 0.025, 0.3, 0.04, 10.7], "500 to 550": [2.6, 0.016, 0.2, 0.04, 9.8], "550 to 600": [1.4, 0.008, 0.1, 0.04, 4.6], "600 to 650": [0.2, 0.0, 0.0, 0.03, 0.2]}}, "dielectric_response": {"method": "Perturbation theory in r²SCAN+rVV10 by our DFT code, on one shifted k-point, with the ions' part from the harmonic modes at Γ. One soft mode can dominate that part in a cell, so these are medians over every cell.", "known_error": "These weren't checked against measurements, and defect levels in a quenched cell's gap can inflate them. In 99 chalcogenide cells the electronic constant was a median 6% above that of a method in VASP, and the static one 9%.", "electronic_dielectric_constant": 5.01, "static_dielectric_constant": 7.02, "mean_born_charges_e": {"Ge": 2.43, "S": -1.33, "Se": -1.03, "Si": 2.38}}, "run_times": ["r²SCAN+rVV10 relaxation, perturbation theory with a field and Allen–Feldman sums in our DFT code, 6 runs (100 atoms): 625 to 975 s each on 16 vCPUs (AMD EPYC)."]}